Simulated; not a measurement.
{"material": "amorphous CaZrO₃ on GaN", "family": "amorphous insulators on GaN and silicon carbide", "design": {"channel": "GaN", "host": "Ca", "guest": "Zr", "share": 0.5, "nitrogen": 0}, "what": "one periodic stack of amorphous CaZrO₃ and GaN(0001), with two interfaces", "formula": "Ca22Ga120Zr22H18N120O75", "method": "Quenched from the melt with the learned potential PET-MAD, and partly relaxed in r²SCAN with the channel's inner planes held. The barriers use this stack's line-up, HSE06 edges for the channel, and dielectric-dependent PBE0 edges for the vibrating glass. The channel is two mirrored halves, whose backs are capped with hydrogen and face each other across a gap.", "check_against_measurements": {"summary": "Barriers for holes were compared with 18 photoemission values from three groups, mostly of simple oxides on GaN. A change of insulator within one group's values was 0.63 eV off, against 1.03 eV for predicting no change, but among the metal oxides alone it was hardly better than predicting no change. Barriers for electrons failed the same check (1.6 eV off, no better than no change), and oxynitrides, the interface's own dipole and the other properties are unchecked.", "properties": {"barrier for holes": {"bar": "missed, with an error in a change of 0.63 eV, where 0.5 was allowed and predicting no change gives 1.03", "least_change_taken_as_resolved": "0.65 eV"}}, "failed": {"barrier for electrons": "an error in a change of 1.63 eV, against a bar of 0.50 and 1.60 for predicting no change"}}, "known_limit": "Against 12 measured cases on GaN and SiC, ten of this method's conduction edges were within about 0.8 eV, as often high as low. MgO's was about 3 eV too low, and that of an oxide of Al and Ti 1.5 eV too high. So a change in the barrier for electrons between insulators was no better than predicting none.", "caveats": ["By our own rule, a cell is partly crystallised if its cations' strongest Bragg peak is over half a perfect crystal's. Glassy ones have 0.15 to 0.4 of it, and some lie between.", "The hybrid's gaps of these glasses can miss those of real films by about 2 eV either way. Silica's is 9.9 eV against a measured 8.9 (Afanas'ev and Stesmans, 2000), and MgO's barriers on GaN are 2.3 eV for holes and 0.1 for electrons, against a measured 1.2 and 2.8 (Supardan and colleagues, 2019)."], "against_photoemission": "This very pair wasn't compared. In the check's ZrO₂ on GaN, the insulator's conduction edge over the channel's valence edge is 0.32 eV below one group's measured value, and the barrier for holes is 0.75 eV above one group's measured value. This design may miss by another amount.", "quench_ps": 13.8, "partly_crystallised": false, "strongest_bragg_peak_of_the_cations": 0.332, "barriers_ev": {"electrons": 1.454, "holes": 1.243}, "r2scan_gap_at_one_k_point_ev": 2.287, "largest_force_left_ev_angstrom": 0.072, "structure_from_learned_potential": {"lattice_angstrom": [[9.567, 5.524, 0.0], [-9.567, 5.524, 0.0], [0.0, 0.0, 47.41]], "sites_fractional": [["Ga", 0.0021, 0.5011, 0.592], ["Ga", 0.1702, 0.8309, 0.5919], ["Ga", 0.0024, 0.0004, 0.5919], ["Ga", 0.1695, 0.3336, 0.5923], ["Ga", 0.3353, 0.6688, 0.5896], ["Ga", 0.3358, 0.1677, 0.5919], ["Ga", 0.5035, 0.4962, 0.5908], ["Ga", 0.6734, 0.8354, 0.591], ["Ga", 0.5059, 0.0027, 0.5907], ["Ga", 0.6686, 0.3353, 0.5905], ["Ga", 0.8352, 0.6639, 0.5926], ["Ga", 0.8387, 0.1658, 0.5905], ["N", 0.1674, 0.6661, 0.5774], ["N", 0.335, 0.9997, 0.5786], ["N", 0.1677, 0.1664, 0.5782], ["N", 0.3367, 0.4999, 0.5787], ["N", 0.5061, 0.8352, 0.5776], ["N", 0.5009, 0.331, 0.5773], ["N", 0.6694, 0.6646, 0.5784], ["N", 0.8377, 0.9998, 0.5772], ["N", 0.6723, 0.1695, 0.5782], ["N", 0.8362, 0.5012, 0.5777], ["N", 0.0026, 0.832, 0.5794], ["N", 0.005, 0.3362, 0.5783], ["Ga", 0.1663, 0.6667, 0.5367], ["Ga", 0.3333, 1.0, 0.5373], ["Ga", 0.1665, 0.1665, 0.5372], ["Ga", 0.3337, 0.4994, 0.5371], ["Ga", 0.5013, 0.8338, 0.5367], ["Ga", 0.4999, 0.3328, 0.5366], ["Ga", 0.6674, 0.6665, 0.5371], ["Ga", 0.8341, 0.0002, 0.5366], ["Ga", 0.6675, 0.1672, 0.5369], ["Ga", 0.8339, 0.5005, 0.5369], ["Ga", 0.0002, 0.8329, 0.5376], ["Ga", 0.0014, 0.3346, 0.5372], ["N", 0.0, 0.5, 0.5235], ["N", 0.1667, 0.8333, 0.5235], ["N", 0.0, 0.0, 0.5235], ["N", 0.1667, 0.3333, 0.5235], ["N", 0.3333, 0.6667, 0.5235], ["N", 0.3333, 0.1667, 0.5235], ["N", 0.5, 0.5, 0.5235], ["N", 0.6667, 0.8333, 0.5235], ["N", 0.5, 0.0, 0.5235], ["N", 0.6667, 0.3333, 0.5235], ["N", 0.8333, 0.6667, 0.5235], ["N", 0.8333, 0.1667, 0.5235], ["Ga", 0.0, 0.5, 0.4822], ["Ga", 0.1667, 0.8333, 0.4822], ["Ga", 0.0, 0.0, 0.4822], ["Ga", 0.1667, 0.3333, 0.4822], ["Ga", 0.3333, 0.6667, 0.4822], ["Ga", 0.3333, 0.1667, 0.4822], ["Ga", 0.5, 0.5, 0.4822], ["Ga", 0.6667, 0.8333, 0.4822], ["Ga", 0.5, 0.0, 0.4822], ["Ga", 0.6667, 0.3333, 0.4822], ["Ga", 0.8333, 0.6667, 0.4822], ["Ga", 0.8333, 0.1667, 0.4822], ["N", 0.1667, 0.6667, 0.4687], ["N", 0.3333, 1.0, 0.4687], ["N", 0.1667, 0.1667, 0.4687], ["N", 0.3333, 0.5, 0.4687], ["N", 0.5, 0.8333, 0.4687], ["N", 0.5, 0.3333, 0.4687], ["N", 0.6667, 0.6667, 0.4687], ["N", 0.8333, 1.0, 0.4687], ["N", 0.6667, 0.1667, 0.4687], ["N", 0.8333, 0.5, 0.4687], ["N", 0.0, 0.8333, 0.4687], ["N", 1.0, 0.3333, 0.4687], ["Ga", 0.1667, 0.6667, 0.4275], ["Ga", 0.3333, 1.0, 0.4275], ["Ga", 0.1667, 0.1667, 0.4275], ["Ga", 0.3333, 0.5, 0.4275], ["Ga", 0.5, 0.8333, 0.4275], ["Ga", 0.5, 0.3333, 0.4275], ["Ga", 0.6667, 0.6667, 0.4275], ["Ga", 0.8333, 1.0, 0.4275], ["Ga", 0.6667, 0.1667, 0.4275], ["Ga", 0.8333, 0.5, 0.4275], ["Ga", 0.0, 0.8333, 0.4275], ["Ga", 1.0, 0.3333, 0.4275], ["N", 0.0, 0.5, 0.414], ["N", 0.1667, 0.8333, 0.414], ["N", 0.0, 0.0, 0.414], ["N", 0.1667, 0.3333, 0.414], ["N", 0.3333, 0.6667, 0.414], ["N", 0.3333, 0.1667, 0.414], ["N", 0.5, 0.5, 0.414], ["N", 0.6667, 0.8333, 0.414], ["N", 0.5, 0.0, 0.414], ["N", 0.6667, 0.3333, 0.414], ["N", 0.8333, 0.6667, 0.414], ["N", 0.8333, 0.1667, 0.414], ["Ga", 0.0, 0.5, 0.3727], ["Ga", 0.1667, 0.8333, 0.3727], ["Ga", 0.0, 0.0, 0.3727], ["Ga", 0.1667, 0.3333, 0.3727], ["Ga", 0.3333, 0.6667, 0.3727], ["Ga", 0.3333, 0.1667, 0.3727], ["Ga", 0.5, 0.5, 0.3727], ["Ga", 0.6667, 0.8333, 0.3727], ["Ga", 0.5, 0.0, 0.3727], ["Ga", 0.6667, 0.3333, 0.3727], ["Ga", 0.8333, 0.6667, 0.3727], ["Ga", 0.8333, 0.1667, 0.3727], ["N", 0.1667, 0.6667, 0.3592], ["N", 0.3333, 1.0, 0.3592], ["N", 0.1667, 0.1667, 0.3592], ["N", 0.3333, 0.5, 0.3592], ["N", 0.5, 0.8333, 0.3592], ["N", 0.5, 0.3333, 0.3592], ["N", 0.6667, 0.6667, 0.3592], ["N", 0.8333, 1.0, 0.3592], ["N", 0.6667, 0.1667, 0.3592], ["N", 0.8333, 0.5, 0.3592], ["N", 0.0, 0.8333, 0.3592], ["N", 1.0, 0.3333, 0.3592], ["H", 0.3333, 1.0, 0.3377], ["H", 0.1667, 0.1667, 0.3377], ["H", 0.3333, 0.5, 0.3377], ["H", 0.5, 0.8333, 0.3377], ["H", 0.6667, 0.6667, 0.3377], ["H", 0.6667, 0.1667, 0.3377], ["H", 0.8333, 0.5, 0.3377], ["H", 0.0, 0.8333, 0.3377], ["H", 1.0, 0.3333, 0.3377], ["Ga", 0.0006, 0.4984, 0.0002], ["Ga", 0.1679, 0.8348, 0.999], ["Ga", 0.9915, 0.001, 0.9996], ["Ga", 0.1646, 0.3324, 0.0093], ["Ga", 0.3312, 0.6625, 0.9968], ["Ga", 0.3284, 0.1683, 0.002], ["Ga", 0.5053, 0.4989, 0.9978], ["Ga", 0.6628, 0.8312, 0.9976], ["Ga", 0.4994, 0.004, 0.9988], ["Ga", 0.6683, 0.3355, 0.0005], ["Ga", 0.8423, 0.6715, 0.9975], ["Ga", 0.8274, 0.1608, 0.0006], ["N", 0.1675, 0.6661, 0.0128], ["N", 0.332, 0.0015, 0.0134], ["N", 0.1605, 0.1633, 0.0149], ["N", 0.3359, 0.4985, 0.0131], ["N", 0.4959, 0.8328, 0.0116], ["N", 0.4994, 0.3329, 0.0139], ["N", 0.6699, 0.6672, 0.0116], ["N", 0.8261, 0.9957, 0.0143], ["N", 0.665, 0.1674, 0.0139], ["N", 0.8355, 0.5019, 0.0133], ["N", 0.0028, 0.8392, 0.0129], ["N", 0.9957, 0.3299, 0.0142], ["Ga", 0.1676, 0.6672, 0.054], ["Ga", 0.3334, 0.9993, 0.0545], ["Ga", 0.1655, 0.1636, 0.0562], ["Ga", 0.3368, 0.5029, 0.0552], ["Ga", 0.5, 0.8337, 0.0534], ["Ga", 0.5004, 0.3339, 0.0548], ["Ga", 0.668, 0.6675, 0.0534], ["Ga", 0.832, 0.9988, 0.0548], ["Ga", 0.6658, 0.1665, 0.0547], ["Ga", 0.8333, 0.5009, 0.0544], ["Ga", 0.0003, 0.8335, 0.0541], ["Ga", 0.9969, 0.333, 0.056], ["N", 0.0, 0.5, 0.0683], ["N", 0.1667, 0.8333, 0.0683], ["N", 0.0, 0.0, 0.0683], ["N", 0.1667, 0.3333, 0.0683], ["N", 0.3333, 0.6667, 0.0683], ["N", 0.3333, 0.1667, 0.0683], ["N", 0.5, 0.5, 0.0683], ["N", 0.6667, 0.8333, 0.0683], ["N", 0.5, 0.0, 0.0683], ["N", 0.6667, 0.3333, 0.0683], ["N", 0.8333, 0.6667, 0.0683], ["N", 0.8333, 0.1667, 0.0683], ["Ga", 0.0, 0.5, 0.1096], ["Ga", 0.1667, 0.8333, 0.1096], ["Ga", 0.0, 0.0, 0.1096], ["Ga", 0.1667, 0.3333, 0.1096], ["Ga", 0.3333, 0.6667, 0.1096], ["Ga", 0.3333, 0.1667, 0.1096], ["Ga", 0.5, 0.5, 0.1096], ["Ga", 0.6667, 0.8333, 0.1096], ["Ga", 0.5, 0.0, 0.1096], ["Ga", 0.6667, 0.3333, 0.1096], ["Ga", 0.8333, 0.6667, 0.1096], ["Ga", 0.8333, 0.1667, 0.1096], ["N", 0.1667, 0.6667, 0.1231], ["N", 0.3333, 1.0, 0.1231], ["N", 0.1667, 0.1667, 0.1231], ["N", 0.3333, 0.5, 0.1231], ["N", 0.5, 0.8333, 0.1231], ["N", 0.5, 0.3333, 0.1231], ["N", 0.6667, 0.6667, 0.1231], ["N", 0.8333, 1.0, 0.1231], ["N", 0.6667, 0.1667, 0.1231], ["N", 0.8333, 0.5, 0.1231], ["N", 0.0, 0.8333, 0.1231], ["N", 1.0, 0.3333, 0.1231], ["Ga", 0.1667, 0.6667, 0.1643], ["Ga", 0.3333, 1.0, 0.1643], ["Ga", 0.1667, 0.1667, 0.1643], ["Ga", 0.3333, 0.5, 0.1643], ["Ga", 0.5, 0.8333, 0.1643], ["Ga", 0.5, 0.3333, 0.1643], ["Ga", 0.6667, 0.6667, 0.1643], ["Ga", 0.8333, 1.0, 0.1643], ["Ga", 0.6667, 0.1667, 0.1643], ["Ga", 0.8333, 0.5, 0.1643], ["Ga", 0.0, 0.8333, 0.1643], ["Ga", 1.0, 0.3333, 0.1643], ["N", 0.0, 0.5, 0.1778], ["N", 0.1667, 0.8333, 0.1778], ["N", 0.0, 0.0, 0.1778], ["N", 0.1667, 0.3333, 0.1778], ["N", 0.3333, 0.6667, 0.1778], ["N", 0.3333, 0.1667, 0.1778], ["N", 0.5, 0.5, 0.1778], ["N", 0.6667, 0.8333, 0.1778], ["N", 0.5, 0.0, 0.1778], ["N", 0.6667, 0.3333, 0.1778], ["N", 0.8333, 0.6667, 0.1778], ["N", 0.8333, 0.1667, 0.1778], ["Ga", 0.0, 0.5, 0.2191], ["Ga", 0.1667, 0.8333, 0.2191], ["Ga", 0.0, 0.0, 0.2191], ["Ga", 0.1667, 0.3333, 0.2191], ["Ga", 0.3333, 0.6667, 0.2191], ["Ga", 0.3333, 0.1667, 0.2191], ["Ga", 0.5, 0.5, 0.2191], ["Ga", 0.6667, 0.8333, 0.2191], ["Ga", 0.5, 0.0, 0.2191], ["Ga", 0.6667, 0.3333, 0.2191], ["Ga", 0.8333, 0.6667, 0.2191], ["Ga", 0.8333, 0.1667, 0.2191], ["N", 0.1667, 0.6667, 0.2326], ["N", 0.3333, 1.0, 0.2326], ["N", 0.1667, 0.1667, 0.2326], ["N", 0.3333, 0.5, 0.2326], ["N", 0.5, 0.8333, 0.2326], ["N", 0.5, 0.3333, 0.2326], ["N", 0.6667, 0.6667, 0.2326], ["N", 0.8333, 1.0, 0.2326], ["N", 0.6667, 0.1667, 0.2326], ["N", 0.8333, 0.5, 0.2326], ["N", 0.0, 0.8333, 0.2326], ["N", 1.0, 0.3333, 0.2326], ["H", 0.3333, 1.0, 0.2541], ["H", 0.1667, 0.1667, 0.2541], ["H", 0.3333, 0.5, 0.2541], ["H", 0.5, 0.8333, 0.2541], ["H", 0.6667, 0.6667, 0.2541], ["H", 0.6667, 0.1667, 0.2541], ["H", 0.8333, 0.5, 0.2541], ["H", 0.0, 0.8333, 0.2541], ["H", 1.0, 0.3333, 0.2541], ["O", 0.3389, 0.9634, 0.6844], ["Zr", 0.8439, 0.8363, 0.6571], ["Zr", 0.8522, 0.8393, 0.8725], ["Zr", 0.6941, 0.0776, 0.8756], ["Zr", 0.6707, 0.4842, 0.6582], ["O", 0.5076, 0.002, 0.6293], ["O", 0.5007, 0.3282, 0.6798], ["O", 0.2125, 0.0885, 0.8526], ["Zr", 0.4058, 0.1969, 0.8789], ["O", 0.5476, 0.5736, 0.7465], ["O", 0.0002, 0.9957, 0.6313], ["Ca", 0.8169, 0.3591, 0.7219], ["O", 0.8694, 0.054, 0.86], ["O", 0.009, 0.4817, 0.9614], ["Zr", 0.3189, 0.8101, 0.716], ["Ca", 0.7468, 0.4665, 0.8725], ["Ca", 0.2685, 0.2627, 0.8197], ["O", 0.1953, 0.8045, 0.7452], ["O", 0.8851, 0.002, 0.682], ["Zr", 0.8449, 0.0278, 0.817], ["O", 0.303, 0.1071, 0.7348], ["O", 0.6651, 0.8457, 0.9588], ["O", 0.5057, 0.4849, 0.9595], ["O", 0.4928, 0.0315, 0.9598], ["O", 0.5126, 0.0961, 0.865], ["Ca", 0.5002, 0.665, 0.6485], ["O", 0.8388, 0.4997, 0.6795], ["O", 0.3118, 0.3326, 0.8961], ["O", 0.2623, 0.8353, 0.8406], ["O", 0.4849, 0.8093, 0.6831], ["O", 0.131, 0.8836, 0.7934], ["Zr", 0.9718, 0.2426, 0.765], ["O", 0.8022, 0.1998, 0.7985], ["Ca", 0.6421, 0.0071, 0.766], ["O", 0.034, 0.2208, 0.8104], ["O", 0.671, 0.6651, 0.6788], ["O", 0.6618, 0.1893, 0.6892], ["O", 0.3313, 0.068, 0.9131], ["Zr", 0.4725, 0.1883, 0.9433], ["O", 0.9804, 0.306, 0.682], ["Ca", 0.8268, 0.3222, 0.935], ["O", 0.6621, 0.337, 0.9614], ["Zr", 0.3396, 0.3319, 0.6572], ["Ca", 0.4163, 0.8275, 0.9331], ["Ca", 0.088, 0.0682, 0.7202], ["O", 0.3547, 0.4377, 0.79], ["O", 0.8357, 0.6604, 0.6328], ["O", 0.8175, 0.1537, 0.9623], ["O", 0.5985, 0.3027, 0.7369], ["Zr", 0.4325, 0.8249, 0.8252], ["O", 0.8829, 0.6765, 0.9596], ["O", 0.3529, 0.6491, 0.7328], ["Zr", 0.1215, 0.8957, 0.8362], ["Zr", 0.0468, 0.6463, 0.9379], ["O", 0.1829, 0.6754, 0.6839], ["O", 0.6979, 0.8278, 0.6292], ["O", 0.3287, 0.632, 0.9592], ["Ca", 0.1876, 0.0007, 0.6561], ["O", 0.333, 0.1835, 0.6301], ["O", 0.398, 0.679, 0.8525], ["O", 0.5744, 0.3136, 0.9072], ["O", 0.8544, 0.1776, 0.906], ["Ca", 0.5792, 0.1881, 0.8206], ["Zr", 0.021, 0.6515, 0.6599], ["Ca", 0.1251, 0.9851, 0.9371], ["Zr", 0.4911, 0.164, 0.7081], ["O", 0.9916, 0.7771, 0.8672], ["O", 0.1785, 0.326, 0.6318], ["O", 0.8675, 0.0054, 0.7745], ["O", 0.643, 0.9755, 0.8343], ["O", 0.993, 0.51, 0.6304], ["O", 0.3082, 0.1798, 0.963], ["Zr", 0.4062, 0.616, 0.7746], ["Zr", 0.5331, 0.6634, 0.7113], ["O", 0.8153, 0.1651, 0.7376], ["O", 0.0001, 0.8156, 0.676], ["O", 0.1323, 0.2612, 0.7414], ["O", 0.1794, 0.8192, 0.6319], ["O", 0.8971, 0.8781, 0.8276], ["Zr", 0.3721, 0.8527, 0.6521], ["Ca", 0.4612, 0.5258, 0.8686], ["O", 0.5741, 0.7811, 0.7917], ["O", 0.6926, 0.652, 0.8819], ["O", 0.9371, 0.9597, 0.9067], ["O", 0.4795, 0.9902, 0.7328], ["Ca", 0.7444, 0.7782, 0.7674], ["O", 0.173, 0.8326, 0.9599], ["Zr", 0.0062, 0.1799, 0.6568], ["O", 0.6663, 0.8415, 0.7297], ["Ca", 0.7036, 0.0184, 0.7009], ["O", 0.5019, 0.3525, 0.8486], ["O", 0.979, 0.0264, 0.9615], ["O", 0.6737, 0.3599, 0.6289], ["Ca", 0.6961, 0.5448, 0.9342], ["O", 0.0957, 0.3926, 0.8603], ["Ca", 0.1705, 0.6281, 0.8664], ["Zr", 0.9512, 0.3487, 0.8317], ["O", 0.1999, 0.6949, 0.9108], ["O", 0.4623, 0.9857, 0.7932], ["O", 0.3743, 0.1765, 0.7921], ["Ca", 0.1654, 0.4419, 0.7105], ["O", 0.8646, 0.1658, 0.6286], ["O", 0.9967, 0.5372, 0.8229], ["O", 0.7783, 0.2864, 0.8549], ["O", 0.1772, 0.1802, 0.6792], ["Ca", 0.3116, 0.4322, 0.9414], ["Ca", 0.064, 0.2074, 0.8852], ["Ca", 0.0897, 0.6396, 0.7811], ["O", 0.6281, 0.9307, 0.905], ["Ca", 0.42, 0.3299, 0.7564], ["O", 0.8835, 0.5296, 0.9113], ["Ca", 0.8097, 0.302, 0.653], ["Zr", 0.809, 0.0049, 0.9365], ["O", 0.5066, 0.4836, 0.6308], ["Zr", 0.312, 0.9979, 0.7709], ["O", 0.2959, 0.6831, 0.7951], ["O", 0.3731, 0.4994, 0.6842], ["O", 0.3412, 0.6904, 0.6278], ["O", 0.0169, 0.4392, 0.7525]]}, "structure_after_r2scan": {"lattice_angstrom": [[9.567, 5.524, 0.0], [-9.567, 5.524, 0.0], [0.0, 0.0, 47.41]], "sites_fractional": [["Ga", 0.9994, 0.4995, 0.5924], ["Ga", 0.1676, 0.8298, 0.5923], ["Ga", 0.9999, 0.9996, 0.5921], ["Ga", 0.167, 0.3328, 0.5925], ["Ga", 0.3328, 0.6687, 0.59], ["Ga", 0.3335, 0.1669, 0.5924], ["Ga", 0.5009, 0.4956, 0.5911], ["Ga", 0.6709, 0.8345, 0.5914], ["Ga", 0.5038, 0.002, 0.5912], ["Ga", 0.6662, 0.335, 0.5909], ["Ga", 0.8325, 0.6629, 0.5929], ["Ga", 0.8361, 0.1649, 0.5907], ["N", 0.1648, 0.6651, 0.5777], ["N", 0.333, 0.999, 0.5789], ["N", 0.1658, 0.1659, 0.5785], ["N", 0.3346, 0.4997, 0.579], ["N", 0.5042, 0.8349, 0.5778], ["N", 0.4985, 0.3305, 0.5775], ["N", 0.6672, 0.6638, 0.5786], ["N", 0.8355, 0.999, 0.5775], ["N", 0.67, 0.1691, 0.5784], ["N", 0.834, 0.5006, 0.5779], ["N", 0.0002, 0.8313, 0.5796], ["N", 0.0027, 0.335, 0.5785], ["Ga", 0.1658, 0.6664, 0.5369], ["Ga", 0.333, 0.9999, 0.5375], ["Ga", 0.1664, 0.1666, 0.5374], ["Ga", 0.3333, 0.4995, 0.5373], ["Ga", 0.5011, 0.8339, 0.5369], ["Ga", 0.4996, 0.3327, 0.5368], ["Ga", 0.6671, 0.6662, 0.5373], ["Ga", 0.8338, 0.9998, 0.5368], ["Ga", 0.6672, 0.1672, 0.5371], ["Ga", 0.8338, 0.5006, 0.5371], ["Ga", 0.9999, 0.8329, 0.5377], ["Ga", 0.0009, 0.3342, 0.5373], ["N", 0.0, 0.5, 0.5235], ["N", 0.1667, 0.8333, 0.5235], ["N", 0.0, 0.0, 0.5235], ["N", 0.1667, 0.3333, 0.5235], ["N", 0.3333, 0.6667, 0.5235], ["N", 0.3333, 0.1667, 0.5235], ["N", 0.5, 0.5, 0.5235], ["N", 0.6667, 0.8333, 0.5235], ["N", 0.5, 0.0, 0.5235], ["N", 0.6667, 0.3333, 0.5235], ["N", 0.8333, 0.6667, 0.5235], ["N", 0.8333, 0.1667, 0.5235], ["Ga", 0.0, 0.5, 0.4822], ["Ga", 0.1667, 0.8333, 0.4822], ["Ga", 0.0, 0.0, 0.4822], ["Ga", 0.1667, 0.3333, 0.4822], ["Ga", 0.3333, 0.6667, 0.4822], ["Ga", 0.3333, 0.1667, 0.4822], ["Ga", 0.5, 0.5, 0.4822], ["Ga", 0.6667, 0.8333, 0.4822], ["Ga", 0.5, 0.0, 0.4822], ["Ga", 0.6667, 0.3333, 0.4822], ["Ga", 0.8333, 0.6667, 0.4822], ["Ga", 0.8333, 0.1667, 0.4822], ["N", 0.1667, 0.6667, 0.4687], ["N", 0.3333, 1.0, 0.4687], ["N", 0.1667, 0.1667, 0.4687], ["N", 0.3333, 0.5, 0.4687], ["N", 0.5, 0.8333, 0.4687], ["N", 0.5, 0.3333, 0.4687], ["N", 0.6667, 0.6667, 0.4687], ["N", 0.8333, 1.0, 0.4687], ["N", 0.6667, 0.1667, 0.4687], ["N", 0.8333, 0.5, 0.4687], ["N", 0.0, 0.8333, 0.4687], ["N", 1.0, 0.3333, 0.4687], ["Ga", 0.1667, 0.6667, 0.4275], ["Ga", 0.3333, 1.0, 0.4275], ["Ga", 0.1667, 0.1667, 0.4275], ["Ga", 0.3333, 0.5, 0.4275], ["Ga", 0.5, 0.8333, 0.4275], ["Ga", 0.5, 0.3333, 0.4275], ["Ga", 0.6667, 0.6667, 0.4275], ["Ga", 0.8333, 1.0, 0.4275], ["Ga", 0.6667, 0.1667, 0.4275], ["Ga", 0.8333, 0.5, 0.4275], ["Ga", 0.0, 0.8333, 0.4275], ["Ga", 1.0, 0.3333, 0.4275], ["N", 0.0, 0.5, 0.414], ["N", 0.1667, 0.8333, 0.414], ["N", 0.0, 0.0, 0.414], ["N", 0.1667, 0.3333, 0.414], ["N", 0.3333, 0.6667, 0.414], ["N", 0.3333, 0.1667, 0.414], ["N", 0.5, 0.5, 0.414], ["N", 0.6667, 0.8333, 0.414], ["N", 0.5, 0.0, 0.414], ["N", 0.6667, 0.3333, 0.414], ["N", 0.8333, 0.6667, 0.414], ["N", 0.8333, 0.1667, 0.414], ["Ga", 0.0, 0.5, 0.3727], ["Ga", 0.1667, 0.8333, 0.3727], ["Ga", 0.0, 0.0, 0.3727], ["Ga", 0.1667, 0.3333, 0.3727], ["Ga", 0.3333, 0.6667, 0.3727], ["Ga", 0.3333, 0.1667, 0.3727], ["Ga", 0.5, 0.5, 0.3727], ["Ga", 0.6667, 0.8333, 0.3727], ["Ga", 0.5, 0.0, 0.3727], ["Ga", 0.6667, 0.3333, 0.3727], ["Ga", 0.8333, 0.6667, 0.3727], ["Ga", 0.8333, 0.1667, 0.3727], ["N", 0.1667, 0.6667, 0.3592], ["N", 0.3333, 1.0, 0.3592], ["N", 0.1667, 0.1667, 0.3592], ["N", 0.3333, 0.5, 0.3592], ["N", 0.5, 0.8333, 0.3592], ["N", 0.5, 0.3333, 0.3592], ["N", 0.6667, 0.6667, 0.3592], ["N", 0.8333, 1.0, 0.3592], ["N", 0.6667, 0.1667, 0.3592], ["N", 0.8333, 0.5, 0.3592], ["N", 0.0, 0.8333, 0.3592], ["N", 1.0, 0.3333, 0.3592], ["H", 0.3333, 1.0, 0.3377], ["H", 0.1667, 0.1667, 0.3377], ["H", 0.3333, 0.5, 0.3377], ["H", 0.5, 0.8333, 0.3377], ["H", 0.6667, 0.6667, 0.3377], ["H", 0.6667, 0.1667, 0.3377], ["H", 0.8333, 0.5, 0.3377], ["H", 0.0, 0.8333, 0.3377], ["H", 1.0, 0.3333, 0.3377], ["Ga", 0.0014, 0.4995, 0.0003], ["Ga", 0.1681, 0.8355, 0.9986], ["Ga", 0.9923, 0.0027, 0.9995], ["Ga", 0.1651, 0.3332, 0.0087], ["Ga", 0.334, 0.6678, 0.997], ["Ga", 0.3271, 0.1671, 0.0025], ["Ga", 0.5037, 0.4977, 0.9977], ["Ga", 0.6644, 0.8324, 0.998], ["Ga", 0.5006, 0.0077, 0.9989], ["Ga", 0.6693, 0.3371, 0.0009], ["Ga", 0.8424, 0.6722, 0.9977], ["Ga", 0.8279, 0.1617, 0.0009], ["N", 0.1681, 0.6676, 0.0128], ["N", 0.3317, 0.0011, 0.0137], ["N", 0.1605, 0.1646, 0.0153], ["N", 0.3361, 0.5008, 0.0127], ["N", 0.4986, 0.8366, 0.0118], ["N", 0.499, 0.3327, 0.014], ["N", 0.6692, 0.6664, 0.0116], ["N", 0.8272, 0.9969, 0.0146], ["N", 0.6663, 0.1694, 0.0142], ["N", 0.8369, 0.5034, 0.0135], ["N", 0.0035, 0.8402, 0.0128], ["N", 0.9966, 0.3313, 0.0142], ["Ga", 0.1676, 0.6676, 0.0539], ["Ga", 0.3332, 0.9991, 0.0545], ["Ga", 0.1654, 0.164, 0.0562], ["Ga", 0.3368, 0.5031, 0.0549], ["Ga", 0.5004, 0.8345, 0.0534], ["Ga", 0.5005, 0.334, 0.0547], ["Ga", 0.6679, 0.6672, 0.0533], ["Ga", 0.8321, 0.9988, 0.0548], ["Ga", 0.6657, 0.1666, 0.0548], ["Ga", 0.8337, 0.5012, 0.0544], ["Ga", 0.0005, 0.8339, 0.0539], ["Ga", 0.9971, 0.3331, 0.0557], ["N", 0.0, 0.5, 0.0683], ["N", 0.1667, 0.8333, 0.0683], ["N", 0.0, 0.0, 0.0683], ["N", 0.1667, 0.3333, 0.0683], ["N", 0.3333, 0.6667, 0.0683], ["N", 0.3333, 0.1667, 0.0683], ["N", 0.5, 0.5, 0.0683], ["N", 0.6667, 0.8333, 0.0683], ["N", 0.5, 0.0, 0.0683], ["N", 0.6667, 0.3333, 0.0683], ["N", 0.8333, 0.6667, 0.0683], ["N", 0.8333, 0.1667, 0.0683], ["Ga", 0.0, 0.5, 0.1096], ["Ga", 0.1667, 0.8333, 0.1096], ["Ga", 0.0, 0.0, 0.1096], ["Ga", 0.1667, 0.3333, 0.1096], ["Ga", 0.3333, 0.6667, 0.1096], ["Ga", 0.3333, 0.1667, 0.1096], ["Ga", 0.5, 0.5, 0.1096], ["Ga", 0.6667, 0.8333, 0.1096], ["Ga", 0.5, 0.0, 0.1096], ["Ga", 0.6667, 0.3333, 0.1096], ["Ga", 0.8333, 0.6667, 0.1096], ["Ga", 0.8333, 0.1667, 0.1096], ["N", 0.1667, 0.6667, 0.1231], ["N", 0.3333, 1.0, 0.1231], ["N", 0.1667, 0.1667, 0.1231], ["N", 0.3333, 0.5, 0.1231], ["N", 0.5, 0.8333, 0.1231], ["N", 0.5, 0.3333, 0.1231], ["N", 0.6667, 0.6667, 0.1231], ["N", 0.8333, 1.0, 0.1231], ["N", 0.6667, 0.1667, 0.1231], ["N", 0.8333, 0.5, 0.1231], ["N", 0.0, 0.8333, 0.1231], ["N", 1.0, 0.3333, 0.1231], ["Ga", 0.1667, 0.6667, 0.1643], ["Ga", 0.3333, 1.0, 0.1643], ["Ga", 0.1667, 0.1667, 0.1643], ["Ga", 0.3333, 0.5, 0.1643], ["Ga", 0.5, 0.8333, 0.1643], ["Ga", 0.5, 0.3333, 0.1643], ["Ga", 0.6667, 0.6667, 0.1643], ["Ga", 0.8333, 1.0, 0.1643], ["Ga", 0.6667, 0.1667, 0.1643], ["Ga", 0.8333, 0.5, 0.1643], ["Ga", 0.0, 0.8333, 0.1643], ["Ga", 1.0, 0.3333, 0.1643], ["N", 0.0, 0.5, 0.1778], ["N", 0.1667, 0.8333, 0.1778], ["N", 0.0, 0.0, 0.1778], ["N", 0.1667, 0.3333, 0.1778], ["N", 0.3333, 0.6667, 0.1778], ["N", 0.3333, 0.1667, 0.1778], ["N", 0.5, 0.5, 0.1778], ["N", 0.6667, 0.8333, 0.1778], ["N", 0.5, 0.0, 0.1778], ["N", 0.6667, 0.3333, 0.1778], ["N", 0.8333, 0.6667, 0.1778], ["N", 0.8333, 0.1667, 0.1778], ["Ga", 0.0, 0.5, 0.2191], ["Ga", 0.1667, 0.8333, 0.2191], ["Ga", 0.0, 0.0, 0.2191], ["Ga", 0.1667, 0.3333, 0.2191], ["Ga", 0.3333, 0.6667, 0.2191], ["Ga", 0.3333, 0.1667, 0.2191], ["Ga", 0.5, 0.5, 0.2191], ["Ga", 0.6667, 0.8333, 0.2191], ["Ga", 0.5, 0.0, 0.2191], ["Ga", 0.6667, 0.3333, 0.2191], ["Ga", 0.8333, 0.6667, 0.2191], ["Ga", 0.8333, 0.1667, 0.2191], ["N", 0.1667, 0.6667, 0.2326], ["N", 0.3333, 1.0, 0.2326], ["N", 0.1667, 0.1667, 0.2326], ["N", 0.3333, 0.5, 0.2326], ["N", 0.5, 0.8333, 0.2326], ["N", 0.5, 0.3333, 0.2326], ["N", 0.6667, 0.6667, 0.2326], ["N", 0.8333, 1.0, 0.2326], ["N", 0.6667, 0.1667, 0.2326], ["N", 0.8333, 0.5, 0.2326], ["N", 0.0, 0.8333, 0.2326], ["N", 1.0, 0.3333, 0.2326], ["H", 0.3333, 1.0, 0.2541], ["H", 0.1667, 0.1667, 0.2541], ["H", 0.3333, 0.5, 0.2541], ["H", 0.5, 0.8333, 0.2541], ["H", 0.6667, 0.6667, 0.2541], ["H", 0.6667, 0.1667, 0.2541], ["H", 0.8333, 0.5, 0.2541], ["H", 0.0, 0.8333, 0.2541], ["H", 1.0, 0.3333, 0.2541], ["O", 0.3291, 0.9608, 0.6849], ["Zr", 0.8365, 0.8333, 0.6574], ["Zr", 0.851, 0.8404, 0.8727], ["Zr", 0.6929, 0.0775, 0.876], ["Zr", 0.6625, 0.4825, 0.6585], ["O", 0.5045, 0.0034, 0.6299], ["O", 0.4932, 0.3274, 0.6802], ["O", 0.2135, 0.0888, 0.8534], ["Zr", 0.4066, 0.201, 0.8795], ["O", 0.5354, 0.5708, 0.7467], ["O", 0.9937, 0.994, 0.6317], ["Ca", 0.8054, 0.3541, 0.7226], ["O", 0.8675, 0.0532, 0.8604], ["O", 0.0094, 0.4823, 0.9615], ["Zr", 0.3038, 0.8055, 0.7164], ["Ca", 0.7487, 0.4683, 0.8722], ["Ca", 0.2551, 0.2561, 0.8193], ["O", 0.1793, 0.8003, 0.7453], ["O", 0.8788, 0.999, 0.6824], ["Zr", 0.8383, 0.0245, 0.8174], ["O", 0.2929, 0.1071, 0.7349], ["O", 0.6736, 0.8436, 0.9595], ["O", 0.4988, 0.4762, 0.9593], ["O", 0.4916, 0.0432, 0.9606], ["O", 0.5136, 0.0985, 0.8668], ["Ca", 0.4922, 0.664, 0.6489], ["O", 0.8293, 0.4961, 0.6799], ["O", 0.3138, 0.3374, 0.8948], ["O", 0.2618, 0.8349, 0.8424], ["O", 0.4739, 0.8069, 0.6837], ["O", 0.1297, 0.8801, 0.7947], ["Zr", 0.9596, 0.2376, 0.7654], ["O", 0.7939, 0.196, 0.7996], ["Ca", 0.6295, 0.0008, 0.7663], ["O", 0.0262, 0.2171, 0.8099], ["O", 0.6629, 0.6641, 0.6793], ["O", 0.6498, 0.1833, 0.6903], ["O", 0.3342, 0.0724, 0.914], ["Zr", 0.4714, 0.2019, 0.9441], ["O", 0.9678, 0.2974, 0.6825], ["Ca", 0.8229, 0.3208, 0.9353], ["O", 0.6644, 0.3431, 0.9621], ["Zr", 0.332, 0.3306, 0.6575], ["Ca", 0.4015, 0.8442, 0.9322], ["Ca", 0.0799, 0.0685, 0.7207], ["O", 0.3501, 0.4381, 0.7915], ["O", 0.8292, 0.6583, 0.6331], ["O", 0.815, 0.1536, 0.9628], ["O", 0.5873, 0.2999, 0.7375], ["Zr", 0.4281, 0.8218, 0.8254], ["O", 0.8827, 0.6767, 0.9599], ["O", 0.3396, 0.6461, 0.7331], ["Zr", 0.1219, 0.8952, 0.8373], ["Zr", 0.042, 0.6444, 0.9378], ["O", 0.1685, 0.6686, 0.6849], ["O", 0.6904, 0.8265, 0.6297], ["O", 0.3372, 0.6503, 0.9592], ["Ca", 0.179, 0.9982, 0.6567], ["O", 0.3264, 0.1806, 0.6307], ["O", 0.3948, 0.6758, 0.8526], ["O", 0.5722, 0.3235, 0.908], ["O", 0.855, 0.1785, 0.9064], ["Ca", 0.572, 0.1882, 0.8216], ["Zr", 0.0115, 0.6471, 0.66], ["Ca", 0.1244, 0.9876, 0.9369], ["Zr", 0.4792, 0.1617, 0.7086], ["O", 0.9921, 0.7805, 0.8688], ["O", 0.1713, 0.3245, 0.632], ["O", 0.8571, 0.9995, 0.775], ["O", 0.6374, 0.9695, 0.8355], ["O", 0.9857, 0.5053, 0.6308], ["O", 0.3011, 0.1756, 0.9641], ["Zr", 0.3951, 0.6128, 0.7749], ["Zr", 0.5204, 0.6603, 0.7114], ["O", 0.8021, 0.16, 0.7383], ["O", 0.9916, 0.8118, 0.6765], ["O", 0.1227, 0.2609, 0.742], ["O", 0.1729, 0.8184, 0.6324], ["O", 0.8929, 0.876, 0.8285], ["Zr", 0.3669, 0.8545, 0.6523], ["Ca", 0.4653, 0.5256, 0.866], ["O", 0.5638, 0.7765, 0.7921], ["O", 0.6918, 0.6527, 0.8823], ["O", 0.9344, 0.9599, 0.9074], ["O", 0.4597, 0.986, 0.7347], ["Ca", 0.7346, 0.7734, 0.7669], ["O", 0.1739, 0.8322, 0.9595], ["Zr", 0.9984, 0.1767, 0.6567], ["O", 0.6508, 0.8385, 0.7305], ["Ca", 0.6978, 0.0156, 0.7009], ["O", 0.5094, 0.3516, 0.8486], ["O", 0.9812, 0.0311, 0.9618], ["O", 0.6662, 0.3581, 0.6292], ["Ca", 0.6954, 0.5501, 0.9338], ["O", 0.0902, 0.3889, 0.8596], ["Ca", 0.1679, 0.6236, 0.8662], ["Zr", 0.9447, 0.3472, 0.8312], ["O", 0.1938, 0.6874, 0.9107], ["O", 0.4551, 0.9849, 0.7945], ["O", 0.3638, 0.1731, 0.792], ["Ca", 0.1533, 0.4401, 0.7105], ["O", 0.8555, 0.163, 0.6291], ["O", 0.9874, 0.5371, 0.8242], ["O", 0.7773, 0.2856, 0.8558], ["O", 0.1698, 0.1791, 0.6794], ["Ca", 0.3223, 0.4629, 0.9383], ["Ca", 0.0622, 0.2083, 0.8851], ["Ca", 0.0782, 0.6397, 0.7818], ["O", 0.6237, 0.9372, 0.9068], ["Ca", 0.4079, 0.3271, 0.7566], ["O", 0.8789, 0.528, 0.9118], ["Ca", 0.7962, 0.2945, 0.6537], ["Zr", 0.8083, 0.006, 0.9368], ["O", 0.4998, 0.4833, 0.6312], ["Zr", 0.3069, 0.9956, 0.7708], ["O", 0.2853, 0.68, 0.7956], ["O", 0.3626, 0.4969, 0.6844], ["O", 0.3356, 0.6916, 0.6282], ["O", 0.0012, 0.4338, 0.7542]]}, "definitions": "The barrier for holes is the channel's valence edge less the insulator's, and that for electrons is the insulator's conduction edge less the channel's. By our own rule, the glass's valence edge passes over one filled level for every 20 anions, which in oxides usually puts it 0.2 to 0.7 eV under the highest, and with nitrogen can put it further. Its conduction edge passes over up to as many empty levels that are spread over fewer than ten atoms.", "run_times": ["r²SCAN and HSE06 on the channel's crystal (4 atoms): 11 s on 16 vCPUs (Intel Xeon).", "melt, quench and vibrations of the glass with PET-MAD, 6 runs (105 atoms): 1,659 to 1,747 s each on 4 vCPUs (AMD EPYC).", "r²SCAN relaxation of the glass in the DFT code, 6 runs (105 atoms): 138 to 1,186 s each on 16 vCPUs (AMD EPYC, Intel Xeon).", "levels of the glass in the DFT code, once with HSE06 and twice with dielectric-dependent PBE0, 6 runs (105 atoms): 215 to 471 s each on 16 vCPUs (AMD EPYC, Intel Xeon).", "melt and quench of the insulator on the channel with PET-MAD, 10 runs (287 atoms): 703 to 1,582 s each on 16 vCPUs (AMD EPYC, Intel Xeon).", "r²SCAN relaxation of the stack in the DFT code, 10 runs (377 atoms): 319 to 1,016 s each on 16 vCPUs (AMD EPYC, Intel Xeon)."]}